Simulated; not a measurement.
{"material": "amorphous GeO₂", "defect": "O vacancy", "method": "These results are calculated by density functional theory, in the hybrid HSE06 unless a key names another functional. The film is modelled by 6 periodic cells, with no surface, which were chosen from 11 for a low energy and a wide gap. First the learned potential PET-MAD-S 1.6 quenched them from the melt at about 60 K/ps, with springs to keep hot anions from pairing. r²SCAN then aged each by keeping whichever of over 100 local disturbances lowered it, and r²SCAN+rVV10 relaxed it to zero stress. Plain r²SCAN then relaxed its atoms once more. Each site is a random O atom of a cell. The film only relaxes about the defect, and isn't melted or annealed with it. The search can move the defect by a bond or more, and to another place at each charge. Our plane-wave PAW DFT code relaxed each charge at fixed volume and spin, first in r²SCAN (500 eV) from distorted starts and from the neighbouring charges' structures, and then in HSE06 (450 eV) from the best of those, at the k-point (¼, ¼, ¼), with Γ too for the band edges. Spin–orbit coupling and zero-point motion are left out. Charged cells have Kumagai and Oba's correction, and vertical levels that of Gake et al., both in our own code, with the film's dielectric constants from perturbation theory in r²SCAN, at Γ in one to three of its cells.", "known_error": "In our tests, mostly on vacancies, H and main-group guests in oxides and nitrides, a site's thermodynamic level in HSE06 moved by 0.05 eV in VASP at the same structures (root mean square), by 0.2 in a cell four times as large, and by 0.2 with 60% more starts, which moved a mean of six sites by 0.1. Most hardly moved, and a few by 1 eV or more. Those starts moved HSE06's vertical levels by 0.4 eV, and formation energies in both HSE06 and r²SCAN by 0.2, apart from two sites in Si₃N₄. Where we compared them, HSE06's gaps of such cells lay from about 1.5 eV under measured ones (SiO₂ and AlN) to about 1 over (Nb₂O₅), so whether a level near an edge is in a real film's gap isn't settled.", "check_against_measurements": "In HSE06, eleven vertical levels in amorphous oxides were 0.9 eV from measured absorption, photoemission and detrapping energies (root mean square), which misses our bar of 0.6, though an absorption also has the attraction that these leave out. The error in a change was 1.2 eV, against 2.1 for predicting none. HSE06's thermodynamic levels in two silicate glasses failed against redox potentials in melts: under 80% of pairs were in order, and changes were worse than predicting none. A melt compensates each charge and these cells don't, and the errors follow the defect's charge, by about 1 eV for each unit.", "definitions": "A level is the Fermi level at which two relaxed charges are equal in energy, whatever barrier lies between them. A vertical level keeps the atoms of its first charge, and has no attraction between electron and hole. Each method's edges are its own highest filled and lowest empty levels of the same cell with nothing added. They can be tail states, and they and the film's own traps can lie on the miscoordinated atoms that a fast quench leaves. U is the level at which a charge gains an electron less that at which it loses one. It is given only at sites where every carrier is on or beside the defect, so its mean needn't be the difference of the mean levels. A carrier counts as spread if under about half of it lies in a sphere of 15 atoms' volume. So small a cell can't hold a shallow, hydrogen-like state. A state with no unpaired electron is spin-restricted. Each method has its own state of each charge, which is the lowest that it found, except that one with a spread carrier has to be 0.7 eV lower to count, and one with a carrier trapped elsewhere 0.5 eV. Charges that weren't tried can be lower, as the film itself can trap further carriers. A bond is any contact within 0.45 Å of the covalent radii's sum that no third atom bridges at over 80°. Formation energies have the Fermi level at the method's own valence edge, and exchange atoms with O₂ molecules. They leave out what the glass itself gained, where undoing the defect shows a gain. That as first relaxed is of the vacancy where it was made, with no search. An atom's spin or share is that in its Voronoi cell.", "charges_tried": ["+2", "+1", "0", "−1", "−2"], "site": "5 of 6", "place_angstrom": [5.26, 9.51, 9.26], "bonds_of_the_O_that_was_there_in_r2scan": "Ge at 1.74, Ge at 1.76 Å", "the_host_cells_atoms_by_number_of_bonds_in_r2scan": {"Ge": {"4": 36}, "O": {"2": 72}}, "structure_before_relaxing_made_from_the_r2scan_host": {"lattice_angstrom": [[12.326, -0.205, -0.277], [-0.206, 11.805, -0.128], [-0.279, -0.127, 11.4]], "positions_angstrom": {"Ge1": [4.34, 6.1, 3.84], "Ge2": [3.3, 0.14, 9.24], "Ge3": [2.19, 4.35, 8.9], "Ge4": [5.08, 2.06, 2.57], "Ge5": [4.16, 5.97, 7.0], "Ge6": [8.89, 7.92, 3.61], "Ge7": [11.45, 9.47, 8.55], "Ge8": [5.05, 1.23, 6.77], "Ge9": [4.36, 2.43, 10.8], "Ge10": [7.1, 5.72, 4.65], "Ge11": [1.97, 9.57, 7.82], "Ge12": [6.59, 3.94, 7.17], "Ge13": [1.63, 4.59, 3.51], "Ge14": [11.07, 9.94, 3.8], "Ge15": [8.91, 7.89, 9.43], "Ge16": [0.25, 2.47, 1.56], "Ge17": [8.96, 4.91, 8.85], "Ge18": [4.72, 11.15, 3.91], "Ge19": [4.97, 8.71, 7.75], "Ge20": [1.49, 6.27, 11.2], "Ge21": [6.52, 8.93, 5.05], "Ge22": [4.21, 7.78, 1.2], "Ge23": [-0.07, 11.8, -0.16], "Ge24": [9.91, 2.14, 8.42], "Ge25": [1.78, 11.07, 4.94], "Ge26": [0.57, 1.84, 8.25], "Ge27": [-0.16, 6.57, 2.27], "Ge28": [1.33, 9.04, 0.97], "Ge29": [6.85, 10.15, 9.62], "Ge30": [10.08, 4.5, 0.68], "Ge31": [7.22, 1.48, 10.13], "Ge32": [10.77, -0.15, 6.56], "Ge33": [2.85, 2.35, 4.96], "Ge34": [10.52, 0.23, 1.87], "Ge35": [8.05, 2.21, 1.78], "Ge36": [7.4, 8.48, 0.58], "O37": [3.23, 10.33, 4.32], "O38": [3.37, 3.57, 9.93], "O39": [3.03, 5.42, 2.92], "O40": [0.95, 1.52, 0.26], "O41": [9.11, 6.57, 8.31], "O42": [0.83, 5.72, 1.1], "O43": [0.9, 7.92, 10.92], "O44": [11.26, 3.22, 0.68], "O45": [4.82, 0.31, 2.57], "O46": [10.51, 10.1, 7.22], "O47": [8.13, 7.38, 10.91], "O48": [8.25, 8.95, 4.89], "O49": [11.92, 1.11, 2.44], "O50": [7.26, 4.5, 8.68], "O51": [7.61, 4.64, 5.91], "O52": [4.96, 4.43, 6.87], "O53": [0.27, 5.69, 3.72], "O54": [1.84, 3.76, 5.03], "O55": [7.19, -0.01, 9.24], "O56": [3.48, 6.52, 0.2], "O57": [4.59, 0.12, 8.04], "O58": [5.86, 2.55, 9.88], "O59": [3.05, 9.11, 1.33], "O60": [0.45, 8.76, 8.11], "O61": [2.81, 5.73, 8.04], "O62": [5.49, 0.42, 5.3], "O63": [8.57, 6.21, 3.86], "O64": [1.95, 0.91, 4.52], "O65": [11.51, 1.82, 9.05], "O66": [6.77, 2.4, 2.94], "O67": [8.04, 8.41, 2.18], "O68": [6.19, 7.2, 5.11], "O69": [1.93, 1.17, 9.05], "O70": [0.47, 10.14, 4.3], "O71": [5.85, 9.59, 6.51], "O72": [3.6, 6.4, 5.4], "O73": [4.69, 7.49, 2.85], "O74": [10.52, 8.55, 9.69], "O75": [5.76, 5.04, 3.75], "O76": [10.76, 0.04, 0.12], "O77": [9.85, 3.79, 7.83], "O78": [0.74, 10.65, 0.89], "O79": [4.7, 2.92, 1.1], "O80": [6.48, 2.19, 7.13], "O81": [3.96, 0.72, 10.73], "O82": [5.35, 7.01, 7.78], "O83": [0.32, 8.25, 2.21], "O84": [8.77, 2.19, 9.74], "O85": [7.5, 10.12, -0.07], "O86": [5.73, 8.04, 0.39], "O87": [-0.04, 0.96, 6.87], "O88": [5.91, 9.89, 3.72], "O89": [9.18, 1.11, 2.51], "O90": [10.6, 8.24, 3.83], "O91": [9.54, 0.94, 7.18], "O92": [7.43, 1.29, 0.43], "O93": [7.95, 9.15, 8.67], "O94": [2.52, 10.31, 9.31], "O95": [3.27, 8.54, 7.31], "O96": [9.59, 4.95, 10.46], "O97": [1.19, 3.42, 7.83], "O98": [1.78, 10.89, 6.68], "O99": [1.07, 5.17, 9.96], "O100": [1.54, 3.29, 2.34], "O101": [10.51, 5.95, 1.6], "O102": [3.54, 2.09, 6.54], "O103": [10.4, 10.38, 2.26], "O104": [-0.26, 11.12, 9.6], "O105": [10.32, 11.2, 4.77], "O106": [8.61, 3.82, 1.36], "O107": [4.12, 2.75, 3.84]}}, "gap_in_hse06_ev": 5.19, "gap_in_r2scan_ev": 3.9, "levels": [{"charges": "+2/+1", "above_valence_edge_in_hse06_ev": 3.28, "below_conduction_edge_in_hse06_ev": 1.91, "above_valence_edge_in_r2scan_ev": 2.32}, {"charges": "+1/0", "above_valence_edge_in_hse06_ev": 1.87, "below_conduction_edge_in_hse06_ev": 3.32, "above_valence_edge_in_r2scan_ev": 1.04}, {"charges": "0/−1", "above_valence_edge_in_hse06_ev": 5.03, "below_conduction_edge_in_hse06_ev": 0.17, "above_valence_edge_in_r2scan_ev": 3.99}, {"charges": "−1/−2", "above_valence_edge_in_hse06_ev": 5.29, "below_conduction_edge_in_hse06_ev": -0.1, "above_valence_edge_in_r2scan_ev": 4.29, "notes_on_hse06": ["Here it lies above the conduction edge, so charge −2 is at best metastable."]}, {"charges": "+2/0", "above_valence_edge_in_hse06_ev": 2.58, "below_conduction_edge_in_hse06_ev": 2.62, "above_valence_edge_in_r2scan_ev": 1.68}], "vertical_levels": [{"from_charge": "+1", "to_charge": "+2", "above_valence_edge_in_hse06_ev": -0.5, "below_conduction_edge_in_hse06_ev": 5.69, "notes_on_hse06": ["Here it lies within the valence band."]}, {"from_charge": "+1", "to_charge": "0", "above_valence_edge_in_hse06_ev": 3.57, "below_conduction_edge_in_hse06_ev": 1.62}, {"from_charge": "0", "to_charge": "+1", "above_valence_edge_in_hse06_ev": -0.04, "below_conduction_edge_in_hse06_ev": 5.24, "notes_on_hse06": ["Here it lies within the valence band."]}, {"from_charge": "−1", "to_charge": "0", "above_valence_edge_in_hse06_ev": 3.52, "below_conduction_edge_in_hse06_ev": 1.68}, {"from_charge": "−1", "to_charge": "−2", "above_valence_edge_in_hse06_ev": 6.48, "below_conduction_edge_in_hse06_ev": -1.28, "notes_on_hse06": ["Here it lies within the conduction band."]}, {"from_charge": "−2", "to_charge": "−1", "above_valence_edge_in_hse06_ev": 3.33, "below_conduction_edge_in_hse06_ev": 1.87}], "u_by_charge_in_hse06_ev": {"+1": -1.41, "0": 3.16, "−1": 0.27}, "neutral_formation_energy_as_first_relaxed_in_hse06_ev": 3.08, "neutral_formation_energy_as_first_relaxed_in_r2scan_ev": 3.18, "states_in_hse06": [{"charge": "+2", "unpaired_electrons": 0, "lowest_of_the_charges_tried_at_fermi_levels": "below 2.58 eV", "formation_energy_in_hse06_ev": -2.11, "formation_energy_in_r2scan_ev": -0.19, "correction_included_in_hse06_ev": 0.87, "O_atoms_that_moved_over_1.2_angstrom_and_may_have_moved_the_defect": 4, "unpaired_electrons_tried_in_either_method": [0], "starts": {"HSE06": 1, "r²SCAN": 18}, "largest_force_ev_per_angstrom": 0.013, "relaxed_positions_of_atoms_that_moved_over_0.15_angstrom": {"Ge2": [5.12, 0.18, 9.36], "Ge3": [2.04, 4.31, 8.86], "Ge4": [5.13, 1.99, 2.42], "Ge5": [4.04, 6.08, 7.08], "Ge6": [8.77, 8.01, 3.82], "Ge7": [11.34, 9.72, 8.42], "Ge8": [5.02, 1.18, 6.38], "Ge9": [4.09, 2.29, 10.72], "Ge10": [7.11, 5.78, 4.93], "Ge11": [1.72, 10.6, 7.58], "Ge14": [10.86, 10.11, 3.78], "Ge16": [0.13, 2.54, 1.48], "Ge17": [8.91, 4.84, 9.12], "Ge18": [4.64, 11.07, 3.54], "Ge19": [4.55, 9.12, 7.9], "Ge21": [6.29, 8.93, 5.18], "Ge22": [4.41, 7.53, 1.14], "Ge23": [0.12, 11.67, -0.04], "Ge24": [10.13, 2.2, 8.45], "Ge25": [1.68, 11.22, 4.46], "Ge26": [0.68, 1.54, 8.11], "Ge27": [-0.02, 6.7, 2.27], "Ge28": [1.58, 9.03, 1.03], "Ge29": [6.97, 10.24, 9.9], "Ge30": [10.19, 4.58, 0.85], "Ge31": [7.29, 2.21, 9.91], "Ge32": [10.61, 0.06, 6.5], "Ge33": [2.76, 2.38, 4.77], "Ge34": [10.3, 0.21, 1.57], "Ge35": [8.05, 2.5, 1.67], "Ge36": [7.51, 8.44, 0.71], "O37": [2.96, 10.65, 3.43], "O38": [3.13, 3.43, 9.91], "O41": [8.63, 6.44, 8.53], "O42": [1.03, 5.81, 1.19], "O43": [1.05, 7.93, 10.97], "O44": [11.43, 3.47, 0.34], "O45": [5.17, 0.24, 2.25], "O46": [10.12, 10.72, 7.67], "O47": [8.46, 7.6, 11.09], "O48": [8.01, 9.07, 5.02], "O49": [11.44, 1.35, 2.24], "O50": [7.4, 3.81, 8.8], "O51": [7.66, 4.77, 6.25], "O52": [5.03, 4.67, 7.37], "O55": [6.91, 0.19, 9.78], "O56": [3.6, 6.38, 0.08], "O57": [4.77, 0.07, 7.7], "O58": [5.51, 2.13, 9.49], "O59": [3.31, 8.89, 1.35], "O60": [0.25, 9.66, 7.49], "O61": [2.58, 5.62, 7.88], "O62": [5.41, 0.3, 4.97], "O63": [8.54, 6.31, 4.13], "O64": [1.67, 1.11, 4.32], "O65": [11.66, 1.53, 8.96], "O66": [6.75, 2.53, 2.8], "O67": [7.91, 8.31, 2.35], "O68": [6.15, 7.19, 5.43], "O69": [1.92, 0.38, 8.51], "O70": [0.24, 10.34, 4.19], "O71": [5.52, 9.65, 6.57], "O73": [4.99, 7.11, 2.73], "O74": [10.56, 8.35, 9.17], "O75": [5.78, 4.92, 4.19], "O76": [10.91, -0.26, 0.0], "O77": [10.15, 3.95, 8.3], "O78": [1.09, 10.69, 1.03], "O79": [4.56, 2.81, 0.97], "O80": [6.4, 2.19, 6.79], "O81": [3.91, 0.53, 10.56], "O82": [5.25, 10.05, 9.34], "O83": [0.49, 8.35, 2.25], "O84": [8.96, 1.79, 9.68], "O85": [7.51, 10.14, 0.17], "O86": [5.9, 7.9, 0.29], "O87": [-0.04, 0.79, 6.69], "O88": [5.56, 9.61, 3.74], "O89": [8.71, 0.9, 1.53], "O90": [10.45, 8.41, 3.93], "O91": [9.66, 1.47, 6.93], "O92": [7.29, 2.82, 0.12], "O93": [7.87, 9.22, 8.84], "O94": [2.93, 9.55, 8.29], "O95": [4.72, 7.4, 8.03], "O96": [8.95, 4.79, 10.83], "O97": [1.24, 3.15, 7.84], "O98": [2.37, 10.85, 6.0], "O100": [1.34, 3.29, 2.42], "O101": [10.67, 6.13, 1.49], "O102": [3.54, 2.08, 6.31], "O103": [10.12, 10.5, 2.26], "O104": [0.03, 10.76, 9.84], "O105": [10.01, 11.21, 4.84], "O106": [9.16, 3.79, 2.03], "O107": [4.09, 2.58, 3.67]}}, {"charge": "+1", "unpaired_electrons": 1, "carriers": "on or beside the defect", "formation_energy_in_hse06_ev": 1.17, "formation_energy_in_r2scan_ev": 2.13, "correction_included_in_hse06_ev": 0.23, "O_atoms_that_moved_over_1.2_angstrom_and_may_have_moved_the_defect": 3, "atoms_with_most_spin": [{"atom": "Ge11", "spin": 0.59, "from_where_the_vacancy_was_made_angstrom": 4.2, "bonds": "O at 1.73, O at 1.74, O at 1.93 Å"}, {"atom": "O98", "spin": 0.14, "from_where_the_vacancy_was_made_angstrom": 5.2, "bonds": "Ge at 1.74, Ge at 1.76 Å"}], "unpaired_electrons_tried_in_either_method": [1], "starts": {"HSE06": 1, "r²SCAN": 32}, "largest_force_ev_per_angstrom": 0.037, "relaxed_positions_of_atoms_that_moved_over_0.15_angstrom": {"Ge2": [3.43, -0.01, 8.74], "Ge4": [5.04, 1.93, 2.39], "Ge5": [4.01, 6.12, 7.01], "Ge8": [5.26, 1.4, 6.54], "Ge9": [4.31, 2.18, 10.56], "Ge10": [7.09, 5.83, 4.83], "Ge11": [1.67, 9.14, 7.19], "Ge12": [6.67, 4.12, 7.29], "Ge14": [11.03, 9.99, 3.63], "Ge17": [9.12, 4.89, 8.88], "Ge19": [4.78, 9.19, 7.96], "Ge21": [6.45, 8.95, 5.21], "Ge25": [1.62, 11.14, 4.72], "Ge26": [0.56, 1.7, 8.08], "Ge29": [7.04, 10.19, 9.69], "O37": [3.23, 10.51, 4.49], "O38": [3.36, 3.3, 9.65], "O45": [4.82, 0.18, 2.49], "O46": [10.51, 10.22, 7.33], "O50": [7.41, 4.5, 8.81], "O51": [7.71, 4.81, 6.07], "O52": [5.1, 4.8, 7.15], "O55": [7.48, -0.04, 9.18], "O57": [4.84, 0.25, 7.79], "O58": [5.84, 2.35, 9.72], "O59": [3.06, 8.97, 1.51], "O60": [0.37, 8.66, 8.22], "O61": [2.59, 5.6, 7.84], "O62": [5.67, 0.54, 5.1], "O63": [8.47, 6.32, 3.92], "O64": [1.88, 1.04, 4.6], "O65": [11.54, 1.59, 8.94], "O66": [6.68, 2.41, 2.75], "O68": [6.18, 7.24, 5.45], "O69": [1.93, 0.66, 8.32], "O70": [0.42, 10.38, 3.74], "O71": [5.69, 9.72, 6.58], "O72": [3.56, 6.56, 5.39], "O73": [4.89, 7.36, 2.83], "O75": [5.73, 5.03, 4.06], "O77": [10.01, 3.78, 7.85], "O79": [4.57, 2.61, 0.86], "O80": [6.59, 2.39, 7.01], "O81": [3.78, 0.49, 10.36], "O82": [5.34, 9.79, 9.46], "O85": [7.7, 10.13, -0.03], "O87": [-0.17, 1.03, 6.65], "O88": [5.79, 9.79, 3.83], "O94": [3.1, 9.99, 8.16], "O95": [4.43, 7.52, 7.97], "O96": [9.78, 4.97, 10.47], "O98": [1.13, 10.53, 6.3], "O99": [1.2, 5.07, 10.05], "O102": [3.76, 2.27, 6.36], "O103": [10.21, 10.4, 2.16], "O104": [0.0, 11.0, 9.67], "O107": [4.06, 2.68, 3.6]}}, {"charge": "0", "unpaired_electrons": 0, "carriers": "on or beside the defect", "lowest_of_the_charges_tried_at_fermi_levels": "above 2.58 eV and below 5.03 eV", "formation_energy_in_hse06_ev": 3.04, "formation_energy_in_r2scan_ev": 3.17, "O_atoms_that_moved_over_1.2_angstrom_and_may_have_moved_the_defect": 1, "shortest_new_or_shortened_unbridged_contacts_between_the_films_cations": ["Ge5–Ge19 at 2.43 Å"], "unpaired_electrons_tried_in_either_method": [0, 2], "starts": {"HSE06": 2, "r²SCAN": 38}, "largest_force_ev_per_angstrom": 0.024, "relaxed_positions_of_atoms_that_moved_over_0.15_angstrom": {"Ge5": [4.24, 6.19, 7.02], "Ge19": [4.88, 8.44, 7.65], "Ge29": [6.75, 10.03, 9.54], "O52": [5.08, 4.67, 6.93], "O55": [7.04, -0.1, 9.24], "O61": [2.93, 5.8, 8.11], "O82": [5.23, 9.22, 9.19]}}, {"charge": "−1", "unpaired_electrons": 1, "carriers": "on or beside the defect", "lowest_of_the_charges_tried_at_fermi_levels": "above 5.03 eV", "formation_energy_in_hse06_ev": 8.07, "formation_energy_in_r2scan_ev": 7.16, "correction_included_in_hse06_ev": 0.33, "O_atoms_that_moved_over_1.2_angstrom_and_may_have_moved_the_defect": 2, "shortest_new_or_shortened_unbridged_contacts_between_the_films_cations": ["Ge11–Ge19 at 2.67 Å"], "atoms_with_most_spin": [{"atom": "Ge11", "spin": 0.34, "from_where_the_vacancy_was_made_angstrom": 3.6, "bonds": "O at 1.83, O at 1.84, O at 1.85, Ge at 2.67 Å"}, {"atom": "Ge19", "spin": 0.29, "from_where_the_vacancy_was_made_angstrom": 1.8, "bonds": "O at 1.79, O at 1.80, O at 1.82, Ge at 2.67 Å"}], "unpaired_electrons_tried_in_either_method": [1], "starts": {"HSE06": 1, "r²SCAN": 34}, "largest_force_ev_per_angstrom": 0.035, "relaxed_positions_of_atoms_that_moved_over_0.15_angstrom": {"Ge2": [3.23, -0.02, 9.15], "Ge9": [4.32, 2.32, 10.71], "Ge11": [2.04, 9.23, 7.68], "Ge19": [4.7, 9.0, 7.69], "Ge21": [6.6, 8.98, 5.17], "O46": [10.37, 10.23, 7.36], "O60": [0.31, 8.79, 8.03], "O71": [6.01, 9.67, 6.62], "O79": [4.65, 2.8, 1.01], "O82": [5.23, 9.58, 9.3], "O91": [9.56, 1.07, 7.05], "O94": [2.42, 10.19, 9.2], "O95": [5.1, 7.25, 7.83]}}, {"charge": "−2", "unpaired_electrons": 0, "carriers": "on or beside the defect", "formation_energy_in_hse06_ev": 13.37, "formation_energy_in_r2scan_ev": 11.45, "correction_included_in_hse06_ev": 1.21, "unpaired_electrons_tried_in_either_method": [0], "starts": {"HSE06": 1, "r²SCAN": 32}, "largest_force_ev_per_angstrom": 0.027, "relaxed_positions_of_atoms_that_moved_over_0.15_angstrom": {"Ge5": [4.09, 6.42, 7.06], "Ge11": [2.08, 9.3, 7.79], "Ge12": [6.36, 4.11, 7.22], "Ge15": [8.81, 7.76, 9.33], "Ge19": [5.44, 8.9, 8.22], "Ge22": [4.32, 7.87, 1.12], "Ge29": [8.32, 10.62, 9.65], "Ge31": [7.09, 1.36, 10.12], "Ge36": [7.53, 8.58, 0.46], "O41": [9.08, 6.42, 8.24], "O42": [0.97, 5.79, 1.11], "O51": [7.51, 4.72, 6.02], "O52": [4.8, 4.71, 6.92], "O55": [6.98, -0.19, 9.42], "O56": [3.57, 6.63, 0.11], "O67": [8.03, 8.2, 2.09], "O69": [1.84, 1.03, 8.98], "O74": [10.46, 8.38, 9.57], "O80": [6.33, 2.34, 7.09], "O81": [3.8, 0.68, 10.71], "O82": [5.54, 7.1, 7.76], "O84": [8.65, 2.09, 9.72], "O85": [8.04, 10.14, -0.05], "O86": [5.78, 8.38, 0.33], "O93": [7.79, 9.01, 8.7], "O94": [2.6, 10.18, 9.23], "O95": [3.32, 8.25, 7.31], "O98": [1.85, 10.68, 6.69], "O104": [-0.26, 10.97, 9.7]}}]}